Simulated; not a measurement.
{"formula": "CsHgGa2I8", "space_group": "P-3", "property": "magnetic ground state among collinear orders", "method": {"name": "r²SCAN+rVV10", "program": "dft", "known_error": "On insulators without a U in our tests, it told rightly whether a magnet has a net moment or is an antiferromagnet in 124 of 135, missed measured ordered moments by 0.4 μB on average, and gave an order to 9 of 22 that really have none. Its competing phases and elements may have used any of our builds. Put on one zero, their energies agreed within 0.13 meV per atom in nine of ten, but about one magnetic run in fifty ended in another state."}, "notes": ["The moments are spins alone, and a site's is that within a sphere whose radius is about 0.4 of its atom's shortest bond.", "A label such as I2 counts that element's sites, in the structure's order.", "The values with spin–orbit coupling rest on a further run, with no atom moved and the spins started along c. All the others leave it out."], "caution": "Some of these results are doubtful; see the notes after them.", "values": {"magnetic_order": "antiferromagnetic", "kind_of_order_is_decided_in_this_method": false, "net_moment_μB_per_formula_unit": 0.0, "site_moments_μB": {"Hg": [0.33, -0.33], "I2": [0.04, -0.04]}, "with_spin_orbit": {"sizes_of_spin_moments_μB": {"Hg": 0.32}}, "without_it_on_the_same_k_points": {"sizes_of_spin_moments_μB": {"Hg": 0.32}}, "list_of_orders": [{"order": "the ground state's order (spins opposed in none of the Hg–Hg pairs at 7.36 Å and all at 10.70 Å)", "energy_meV_per_magnetic_atom": -8.7}, {"order": "spins opposed in 2/3 of the Hg–Hg pairs at 7.36 Å and all at 10.70 Å", "energy_meV_per_magnetic_atom": -6.5}, {"order": "spins opposed in 2/3 of the Hg–Hg pairs at 7.36 Å and none at 10.70 Å", "energy_meV_per_magnetic_atom": -1.3}, {"order": "parallel spins", "energy_meV_per_magnetic_atom": 0}]}, "structure": {"cell": {"a": 7.355, "c": 10.684}, "sites": [["Cs", "1a", 0, 0, 0], ["Hg", "1b", 0, 0, 0.5], ["Ga", "2d", "1/3", "2/3", 0.2395], ["I", "2d", "1/3", "2/3", 0.0005], ["I", "6g", -0.0059, 0.3446, 0.3161]], "relaxed_in": "r²SCAN+rVV10", "starting_structure": "a calculated one from the Alexandria database"}, "ground_state": {"method": "r²SCAN+rVV10", "program": "dft", "energy_above_hull_meV_per_atom": 64}, "notes_on_the_results": {"notes": ["Its opposed spins lie so far apart that its lead over parallel ones probably comes from another filling of the orbitals, and not from their coupling, so the kind of order isn't decided.", "By their coarse meshes of k-points, the list's energies can be several meV off.", "Spins are parallel out to 7.36 Å, and opposed in all of the Hg–Hg pairs at 10.68 Å and in none at 12.74 Å. The spins form alternating (001) layers, 10.7 Å apart. With its spins parallel, the net moment is 0.96 μB per formula unit, which counts the spin outside the spheres too.", "This is the lowest state found from five collinear starts. The list's distances and energies, per Hg, are from rougher runs with fewer k-points, on the structure relaxed from parallel spins. With the two compared states relaxed and with the full k-points, this state lies 11.6 meV per Hg below parallel spins. The list leaves out the state without moments, which lies at +46.", "The ground state's band edges weren't searched for again with spin–orbit coupling, so its gap with that may be too wide.", "In r²SCAN+rVV10, a gap as narrow as this crystal's is often half the real one, or less."]}}